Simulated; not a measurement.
{"formula": "ZnGa2Te2Se2", "space_group": "P1", "property": "electronic permittivity and Born charges", "method": {"name": "HSE06 perturbation theory, with the ions held, on the structure from r²SCAN+rVV10", "program": "dft", "known_error": "In our tests of HSE06 on 19 crystals without moments, the electronic permittivity was typically 2% from the measured one, and at worst 35% too low."}, "notes": ["The indices and the reflectance, at normal incidence, hold well below the gap and above the vibrations, and the polarisability is by Clausius and Mossotti's relation. A single permittivity is a mean over directions, and the single index and the reflectance follow from the mean electronic permittivity. The principal indices are listed lowest first, and the birefringence is their spread.", "Tensors have x along a and y in the plane of a and b, and a Born tensor is that of the atom at its site's listed position, with a row for each direction of the field. An element's sites are numbered in the structure's order.", "The structure's stability wasn't tested in HSE06.", "The values leave out spin–orbit coupling.", "The remaining notes are on the crystal's structure and ground state.", "The gap in r²SCAN+rVV10 is typically 20 to 30% too narrow, by our tests.", "With spin–orbit coupling a gap in r²SCAN+rVV10 is usually too narrow, so it needn't be nearer the real one than the gap without."], "structure": {"cell": {"a": 5.717, "b": 5.787, "c": 6.928, "alpha": 113.6, "beta": 113.98, "gamma": 90.07}, "sites": [["Zn", "1a", 0, 0, 0], ["Ga", "1a", 0.2722, 0.7675, 0.4973], ["Ga", "1a", 0.4993, 0.535, 0.9952], ["Te", "1a", 0.0995, 0.1506, 0.7246], ["Te", "1a", 0.868, 0.3905, 0.2714], ["Se", "1a", 0.3942, 0.9025, 0.2544], ["Se", "1a", 0.6319, 0.6291, 0.7386]], "relaxed_in": "r²SCAN+rVV10", "starting_structure": "a calculated one from the Open Quantum Materials Database"}, "values": {"electronic_permittivity": 7.59, "refractive_index": 2.76, "principal_refractive_indices": [2.718, 2.73, 2.817], "birefringence": 0.099, "reflectance_below_the_gap": 0.219, "electronic_polarisability_Å3_per_formula_unit": 30.9, "electronic_permittivity_tensor": [[7.39, -0.01, 0.04], [-0.01, 7.58, -0.22], [0.04, -0.22, 7.8]], "born_charges_e": [{"site": "Zn", "mean": 2.09, "tensor": [[2.17, 0.35, 0.03], [-0.35, 2.22, -0.03], [-0.1, 0.01, 1.88]]}, {"site": "Ga1", "mean": 2.63, "tensor": [[2.43, 0.21, -0.02], [-0.24, 2.42, -0.01], [0.05, 0.02, 3.02]]}, {"site": "Ga2", "mean": 2.61, "tensor": [[2.6, -0.56, -0.02], [0.56, 2.65, -0.03], [0.13, 0.07, 2.59]]}, {"site": "Te1", "mean": -1.58, "tensor": [[-1.39, -0.42, 0.24], [-0.44, -1.73, -0.35], [0.31, -0.32, -1.63]]}, {"site": "Te2", "mean": -1.51, "tensor": [[-1.66, 0.4, -0.29], [0.44, -1.37, -0.49], [-0.37, -0.55, -1.51]]}, {"site": "Se1", "mean": -2.13, "tensor": [[-2.2, 0.4, 0.6], [0.44, -1.98, 0.33], [0.41, 0.28, -2.2]]}, {"site": "Se2", "mean": -2.11, "tensor": [[-1.96, -0.38, -0.54], [-0.41, -2.21, 0.57], [-0.43, 0.49, -2.15]]}]}, "ground_state": {"method": "r²SCAN+rVV10", "program": "dft", "energy_above_hull_meV_per_atom": 15, "magnetic_order": "none"}, "run_times": {"this_property": ["HSE06 single point (7 atoms, 3×3×3 k-mesh): 17 s on 16 vCPUs (AMD EPYC).", "HSE06 DFPT permittivity and Born charges with their ground state (7 atoms, 3×3×3 k-mesh, 6×6×6 k-mesh for the field's response in a reduced basis, 8×8×8 k-mesh for the sum of the electric susceptibility, 12-point k-mesh for the exact exchange in that response): 14 min on 32 vCPUs (AMD EPYC).", "Together these used 7.7 vCPU-hours."]}}